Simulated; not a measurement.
{"step": "MoH(CO)3* → Mo(CO)3* + H*", "face": "Mo(110)", "about": "Part of a network of reactions for the thermal atomic layer deposition of Mo on itself. The slab was cut from the crystal at rev-vdW-DF2's lattice (a = 3.149 Å), and is 6.7 Å thick, with its lowest 50% of atoms held. In rev-vdW-DF2's tests of this slab with Cl, CO and an adatom, a finer k-mesh than the energies' moved an energy of adsorption by up to 0.03 eV (1.5%), a wider cell (where the site was the same) by 0.02 eV (0.8%), and more held layers by 0.02 eV (0.9%), where the percentages are of those energies' mean size. ", "method": "Plane-wave PAW DFT in our DFT code. rev-vdW-DF2 made the structures and vibrations, from starts that learned potentials proposed, and r²SCAN+rVV10, optB88-vdW and RPBE are single points on those structures. optB88-vdW is close kin to rev-vdW-DF2, so their agreement shows little, and RPBE has no dispersion, so it binds large fragments too weakly. A star marks what is adsorbed. Each fragment is alone in its cell on a clean face, where a film that grows is crowded and rough. Energies are electronic, with no zero-point energy unless they say so. The slab is Mo64, with its lowest 32 atoms held, in a cell of 1.12 nm² by 25 Å, with a dipole correction. Its k-mesh is 2×2 shifted for structures and 3×3 for energies, which are extrapolated from a Gaussian smearing of 0.2 eV. Each energy had a search for lower electronic states. rev-vdW-DF2's also tested for a magnet, and the other methods have spin only where it found one. Wavenumbers are with the slab held still, so by the reduced mass the stretch of a bond to one of its atoms is too low, by up to about half where that atom is much the lighter. Reactants and products are each at their lowest found, and apart, from runs that aren't among those timed here. Atoms count as bonded within 1.22 times the sum of their covalent radii plus 0.1 Å, and hollows of different stacking aren't told apart.", "search": "The learned potential PET-MAD began 18 scans and 40 guesses with the bonds half made, and refined the lowest, which it also tried at 24 other places. Another learned potential climbed from 32 copies of the lowest tops. A second search began from a low pose of MoH(CO)3* that DFT had relaxed. DFT tried 6 of the lowest paths, and a lower one may exist. Moves between sites and conformers are taken to be faster than the step. One calculator jumped between all these structures, which is the likely cause of any warning on its trajectory's energy.", "known_errors": ["Against 15 barriers of small molecules on Ru, Rh, Ir and NiAl, derived from measurements (three are those of functionals that match molecular beams, one of them RPBE), the mean absolute error was 0.41 eV (46% of the mean size) in rev-vdW-DF2, 0.50 (55%) in r²SCAN+rVV10, 0.35 (39%) in optB88-vdW and 0.16 (18%) in RPBE. On average rev-vdW-DF2 put the 7 from the gas 0.56 eV (77%) too low, the 5 splittings on the surface 0.29 eV (31%) too low and the 3 recombinations 0.28 eV (22%) too high. In rev-vdW-DF2, 29 differences between them of over 0.2 eV (0.87 on average) were 58% off, and 86% had the right sign. So rev-vdW-DF2 missed our pass mark (0.2 eV and 25%, with differences under 50% off and 85% right in sign). RPBE met it. Trends between faces are barely tested. No measured case had a halogen, a precursor or a large ligand, or was on Mo or a silicide.", "In all 26 whole reactions that were checked against tabulated enthalpies (of metal halides, carbonyls and RuO₄), all four methods put the way from the gaseous precursor to the film too far uphill, by a mean 1.6 to 1.9 eV a molecule (47% to 57% of the mean size). Their spread doesn't show this error, and how it's shared among the steps is unknown.", "A random 162 steps were searched again on PET-MAD alone, about three times as hard and from another seed. In rev-vdW-DF2 its top was over 0.1 eV lower (about 14% of a typical barrier) in 24, and that much higher in 11. Only 10 of the lower ones were converged saddles that lead to the products, and those were at most 0.5 eV lower.", "As a test of the program alone, VASP made r²SCAN+rVV10 single points on the same structures for 1099 steps of smaller fragments without spin. Its barriers differed from our DFT code's by a mean 0.004 eV (0.6% of their mean size), and by at most 0.03."], "outcome": "The top is a saddle that was converged on DFT's forces, with a negative curvature along its mode. DFT relaxations from its two sides gave the structures before and after it. Those could stop at 0.05 eV/Å, so either may be a shelf and no true minimum.", "top_above_the_reactants_eV": {"rev-vdW-DF2": 0.29, "r²SCAN+rVV10": 0.3, "optB88-vdW": 0.3, "RPBE": 0.28, "range": "0.02 eV, 7% of their mean size (0.01 eV without RPBE)"}, "reaction_energy_eV": {"rev-vdW-DF2": -0.5, "r²SCAN+rVV10": -0.54, "optB88-vdW": -0.52, "RPBE": -0.54, "range": "0.04 eV, 8% of their mean size (0.04 eV without RPBE)", "signs": "agree"}, "rates": {"about": "By transition-state theory, at kT/h over the highest in free energy of the top and the two sides, with no tunnelling, diffusion or count of equivalent paths. Where two fragments meet, a constant is per site, and is to be multiplied by both coverages. The adsorbate's atoms vibrate harmonically on a rigid slab, with imaginary modes and those under 50 cm⁻¹ raised to that, which understates the entropy of what is loosely bound.", "°C": [200, 300, 400], "forward": {"rev-vdW-DF2_zero_point_change_to_the_top_eV": -0.05, "rev-vdW-DF2_prefactor_over_the_top_at_300_°C_per_s": "1.2e+13", "log10_rate_constant_per_s": {"rev-vdW-DF2": [10.4, 10.9, 11.3], "r²SCAN+rVV10": [10.3, 10.9, 11.2], "optB88-vdW": [10.3, 10.8, 11.2], "RPBE": [10.5, 11.0, 11.4], "range": [0.2, 0.2, 0.2], "range_without_RPBE": [0.1, 0.1, 0.1]}}, "backward": {"rev-vdW-DF2_zero_point_change_to_the_top_eV": -0.05, "rev-vdW-DF2_prefactor_over_the_top_at_300_°C_per_s": "2.1e+13", "log10_rate_constant_per_s": {"rev-vdW-DF2": [5.3, 6.8, 7.8], "r²SCAN+rVV10": [4.8, 6.3, 7.4], "optB88-vdW": [5.0, 6.6, 7.6], "RPBE": [5.0, 6.5, 7.6], "range": [0.5, 0.5, 0.4], "range_without_RPBE": [0.5, 0.5, 0.4]}}}, "in_rev-vdW-DF2": {"apart": {"MoH(CO)3*": "Mo to 4 Mo; C to 3 Mo (×3); O to 1 Mo; O to 2 Mo; H to 2 Mo", "Mo(CO)3*": "Mo to 4 Mo; C to 3 Mo (×3); O to 1 Mo; O to 2 Mo", "H*": "H to 3 Mo"}, "along_the_path": {"before": {"eV_against_the_top_on_the_structures_mesh": -0.28, "parting_Mo1–H8_Å": 1.94, "bonded": "Mo to 4 Mo; C to 3 Mo (×3); O to 1 Mo; O to 2 Mo; H to 2 Mo"}, "top": {"eV_against_the_top_on_the_structures_mesh": 0.0, "parting_Mo1–H8_Å": 3.03, "bonded": "Mo to 4 Mo; C to 3 Mo (×3); O to 1 Mo; O to 2 Mo; H to 2 Mo"}, "after": {"eV_against_the_top_on_the_structures_mesh": -0.29, "parting_Mo1–H8_Å": 3.65, "bonded": "Mo to 4 Mo; C to 3 Mo (×3); O to 1 Mo; O to 2 Mo; H to 3 Mo"}}, "at_the_top": {"bonds_to_the_slab_Å": {"Mo1–Mo(s)": [2.44, 2.56, 2.85, 3.01], "C2–Mo(s)": [2.26, 2.27, 2.32], "O3–Mo(s)": [2.08], "C4–Mo(s)": [2.08, 2.39, 2.56], "C6–Mo(s)": [2.18, 2.33, 2.37], "O7–Mo(s)": [2.13, 2.41], "H8–Mo(s)": [1.93, 1.94]}, "own_bonds_Å": {"Mo1–C2": 2.13, "C2–O3": 1.31, "Mo1–C4": 2.33, "Mo1–O5": 2.23, "C4–O5": 1.25, "Mo1–C6": 2.14, "C6–O7": 1.35}, "bader_charge_e": -2.85, "bader_charges_e": {"Mo1": 0.9, "C2": -0.11, "O3": -1.05, "C4": 0.2, "O5": -1.1, "C6": -0.19, "O7": -1.07, "H8": -0.42}, "work_function_eV": {"clean": 4.84, "with_it": 5.06}, "d_band_centre_of_the_bonded_atoms_when_clean_eV": -0.21, "largest_move_of_a_slab_atom_Å": 0.23, "wavenumbers_cm-1": "694i 91 124 136 151 169 197 236 239 281 296 314 323 351 370 392 415 424 453 989 1043 1174 1248 1440", "structure_Å": "Mo1 0.00 0.00 1.90; C2 -0.59 2.04 1.68; O3 -0.64 3.24 2.18; C4 2.26 0.52 1.66; O5 1.99 0.28 2.85; C6 0.40 -2.07 1.57; O7 0.89 -3.30 1.81; H8 -2.93 -0.08 1.14; Mo(s) -2.05 1.29 0.11; Mo(s) -1.22 -1.32 0.07; Mo(s) 0.75 1.33 -0.01; Mo(s) 1.64 -1.28 -0.04; Mo(s) -0.29 3.82 0.22; Mo(s) 3.41 1.26 0.09; Mo(s) -0.26 -3.80 0.09; Mo(s) 2.50 -3.87 0.12; Mo(s) -3.92 -1.31 0.02"}}, "run_times": ["a search for a fragment's poses with the learned potential PET-MAD (72 atoms): 562 s on 16 vCPUs (AMD EPYC).", "a search for a step's saddles with the learned potential PET-MAD, 2 runs (72 atoms): 839 to 1,064 s each on 16 vCPUs (AMD EPYC, Intel Xeon).", "rev-vdW-DF2 search for a saddle and its ends in our DFT code, with the learned potential PET-MAD choosing the steps, 3 runs (72 atoms): 767 to 6,334 s each on 16 vCPUs (AMD EPYC, Intel Xeon).", "rev-vdW-DF2 relaxation of a slab in our DFT code (64 atoms): 29 s on 16 vCPUs (AMD EPYC).", "rev-vdW-DF2 single point on a slab in our DFT code, with a search for lower electronic states, 3 runs (64 to 72 atoms): 20 to 372 s each on 16 vCPUs (AMD EPYC).", "r²SCAN+rVV10 single point on a slab in our DFT code, with a search for lower electronic states, 2 runs (64 to 72 atoms): 166 to 169 s each on 16 vCPUs (AMD EPYC).", "optB88-vdW single point on a slab in our DFT code, with a search for lower electronic states, 2 runs (64 to 72 atoms): 41 to 131 s each on 16 vCPUs (AMD EPYC, Intel Xeon).", "RPBE single point on a slab in our DFT code, with a search for lower electronic states, 2 runs (64 to 72 atoms): 45 to 47 s each on 16 vCPUs (AMD EPYC).", "searches for saddles and their ends with a learned potential, and not DFT (72 atoms): 35 s on one shared H100.", "rev-vdW-DF2 force constants of an adsorbate by finite differences in our DFT code, 2 runs (72 atoms): 361 to 1,002 s each on 16 vCPUs (AMD EPYC, Intel Xeon)."]}